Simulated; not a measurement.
{"formula": "Mn3O4", "space_group": "I4_1/amd", "property": "the electronic and static permittivities, Born charges and optical vibrations at Γ", "method": {"name": "the dielectric response, starting from the crystal as relaxed in r²SCAN+rVV10", "program": "our DFT code", "run_in": "PBEsol+U", "as_run": ["Perturbation theory here doesn't take r²SCAN+rVV10 with spin, so the crystal was relaxed again in PBEsol+U, with a U of 3.9 eV on Mn. Its cell is then 3.1% larger, and its gap on the k-mesh is 1.34 eV."], "in_general": "Perturbation theory gives the electronic permittivity and Born charges, without dispersion corrections. Where it can't take the ground state's functional, the crystal is relaxed in another. Harmonic vibrations give the ions' part. Against measurements, r²SCAN's electronic permittivity was typically 5% off (HSE06's 2%), at worst 31% high or 66% low, and the top frequency 3%. Across 120 crystals, r²SCAN's static permittivity was typically 4% off below 20, and 21% above. Our DFT code gives the electrons' response and force constants. A repeat uses VASP. Our own scripts take slopes where VASP gives only forces or Berry phases, impose symmetry and sum rules, find the modes, and apply Gonze and Lee's formulas.", "caveats": ["In our tests on other crystals, without a U, PBEsol's electronic permittivity was typically 10% above measurement, and more at narrow gaps."]}, "notes": ["Our DFT code calculated the response to a field and the vibrations at Γ by perturbation theory in PBEsol+U, for the relaxed crystal, in its magnetic order and averaged over that order's domains."], "values": {"electronic_permittivity": 5.7, "static_permittivity": 11.7, "refractive_index": 2.387, "birefringence": 0.309, "lowest_optical_vibration_at_Γ_in_cm⁻¹": 121, "highest_vibration_at_Γ_without_the_longitudinal_shift_in_cm⁻¹": 625, "highest_vibration_at_Γ_with_the_longitudinal_shift_in_cm⁻¹": 672}, "structure": {"origin_choice": 2, "cell": {"a": 5.732, "c": 9.371}, "sites": [["Mn", "4a", 0, 0.75, 0.125], ["Mn", "8d", 0, 0, 0.5], ["O", "16h", 0, 0.0262, 0.2574]], "relaxed_in": "r²SCAN+rVV10", "starting_structure": "a measured one from the Crystallography Open Database"}, "notes_on_the_results": {"notes": ["Perturbation theory here doesn't take r²SCAN+rVV10 with spin, so the crystal was relaxed again in PBEsol+U, with a U of 3.9 eV on Mn. Its cell is then 3.1% larger, and its gap on the k-mesh is 1.34 eV. In our tests on other crystals, without a U, PBEsol's electronic permittivity was typically 10% above measurement, and more at narrow gaps.", "Electronic permittivity ε∞, with the ions held: 6.18 in the plane of a and b and 4.74 along c, with a mean of 5.70. Well below the gap and above the vibrations, the mean gives a refractive index of 2.387, and the birefringence is 0.309, with the lower index for a field along c.", "Born charges in e, as means over directions: Mn1 +2.34, Mn2 +2.89 (principal values +1.96, +2.20 and +4.51), O −2.03 (principal values −2.46, −2.02 and −1.61).", "Static permittivity, with the ions free and the cell held: 11.6 in the plane of a and b and 11.9 along c, with a mean of 11.7. Of the 5.99 that the ions add to the mean, 2.14 comes from the vibration at 489 cm⁻¹ (kinetic energy 66% O and 34% Mn), 1.97 from that at 281 cm⁻¹ (71% O and 29% Mn) and 0.51 from that at 237 cm⁻¹ (55% Mn and 45% O). The lowest vibration that adds 0.1 or more is at 121 cm⁻¹ (80% Mn and 20% O), and adds 0.11. The polar vibrations' mean frequency, weighted by what each adds and taken over inverse squares, is 297 cm⁻¹.", "Optical vibrations at Γ, without the longitudinal shift, run from 121 to 625 cm⁻¹, and number 39. The lowest one's kinetic energy is 80% Mn and 20% O, and the highest one's 100% O. With the field that a long polar wave brings, the highest frequency in any direction is 672 cm⁻¹, and that vibration's kinetic energy is 71% O and 29% Mn."]}, "run_times": {"this_calculation": ["Our DFT code, PBEsol+U single point, 4 runs (14 atoms, spin-polarised): from 6 s (32 k-points, light settings) to 18 s (4×4×4 k-mesh) on 4 vCPUs (AMD EPYC), summing to 48 s.", "Our DFT code, PBEsol+U single point (14 atoms, 245 k-points, spin-polarised): 14 s on 16 vCPUs (AMD EPYC).", "Our DFT code, PBEsol+U search for the lowest filling of the orbitals, 2 runs (14 atoms, 16 k-points, spin-polarised, light settings): 4 to 6 s each on 4 vCPUs (AMD EPYC).", "Our DFT code, PBEsol+U relaxation (14 atoms, 4×4×4 k-mesh, spin-polarised, 7 steps): 33 s on 16 vCPUs (AMD EPYC).", "Our DFT code, PBEsol+U single point with band energies, 3 runs (14 atoms, 245 k-points, spin-polarised): from 19 s (bands at 15 k-points) to 42 s (bands at 124 k-points) on 16 vCPUs (AMD EPYC), summing to 88 s.", "Our DFT code, PBEsol+U DFPT Γ-point phonons, permittivity and Born charges with their ground state (14 atoms, 144 k-points, 288-point k-mesh for the field's response in a reduced basis, spin-polarised): 25 min on 16 vCPUs (AMD EPYC).", "Together these used 7.2 vCPU-hours."]}}